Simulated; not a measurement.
{"formula": "TiIBr", "space_group": "Pmn2_1", "property": "refractive index and optical absorption", "method": {"name": "r²SCAN+U+rVV10 by independent particles, moved to HSE06's gap, without excitons, local fields, phonons or spin–orbit coupling", "program": "dft", "known_error": "We have no test on magnets, and in our tests on 54 other crystals with direct gaps over 1.2 eV, it missed the refractive index measured below the gap by 3% on average."}, "notes": ["In a magnet one shift for all transitions is crude, and those within an ion's own shell, which colour many such crystals, are missing. Local fields would lower the index and the absorption most for light polarised perpendicular to its layers. In our tests on four layered semiconductors, that index less the one within the layers was 0.2 to 0.6 too high, so a large birefringence may be half the real one, and a small one many times too small or of the wrong sign. If p, d or f levels of I form a band edge, spin–orbit coupling mixes them, which can brighten a weak or forbidden transition, though not one that parity forbids, and can shrink the spread between polarisations.", "The onsets share the error of HSE06's gap. In our tests on 44 magnetic insulators of 3d metals, HSE06 missed the measured gap, mostly an edge of absorption, by 0.7 eV on average, and was usually too wide.", "Coordinates of k are in the reciprocal axes of the conventional cell.", "The remaining notes are on the crystal's structure and ground state.", "In our tests on five chlorides and bromides, the gap in r²SCAN with a U was up to 1.5 eV too narrow.", "r²SCAN+U+rVV10 can choose the wrong magnetic order, or give one to a crystal that really has none."], "caution": "Some of these results are doubtful; see the notes after them.", "values": {"refractive_index_at_long_wavelengths": 2.06, "electronic_permittivity": 4.26, "refractive_index_at_589_nm": 2.15, "refractive_index_at_589_nm_by_polarisation": {"along a": 2.22, "along b": 2.16, "along c": 2.07}, "birefringence_at_long_wavelengths": 0.097, "birefringence_at_589_nm": 0.153, "abbe_number": null, "onset_of_direct_absorption_at_1_per_μm_eV": 2.75, "onset_above_band_gap_eV": 0.2, "onset_of_direct_absorption_at_10_per_μm_eV": 3.73, "direct_absorption_at_589_nm_per_μm": 0, "efficiency_of_an_ideal_solar_cell_0.5_μm_thick_by_direct_absorption_percent": 5.9}, "structure": {"cell": {"a": 4.069, "b": 6.954, "c": 13.209}, "sites": [["Ti", "2a", 0, -0.0593, -0.0024], ["Ti", "2a", 0, 0.5467, 0.5], ["I", "2a", 0, 0.2835, 0.8689], ["I", "2a", 0, 0.8885, 0.6285], ["Br", "2a", 0, 0.2182, 0.3879], ["Br", "2a", 0, 0.6112, 0.1097]], "relaxed_in": "r²SCAN+U+rVV10 (U = 1.4 eV on Ti)", "starting_structure": "a calculated one from the Open Quantum Materials Database"}, "ground_state": {"method": "r²SCAN+U+rVV10", "program": "dft", "energy_above_hull_meV_per_atom": 7, "magnetic_order": "antiferromagnetic"}, "notes_on_the_results": {"notes": ["Every transition is moved up by 0.52 eV, which makes the least direct gap 2.75 eV, as in HSE06. The band gap in HSE06 is 2.55 eV, and without phonons nothing is absorbed between the two.", "The transition across r²SCAN+U+rVV10's least direct gap, at a point near k = (0.36, 0.48, 0.02), is weak: its Kane energy 2|p|²/m is 0.08 eV, as a mean over polarisations (0.25 along a, 0.00 along b and 0.00 along c). That is summed over the 2 transitions within about 0.03 eV of the lowest. No transition at that point up to 3.0 eV higher has a mean Kane energy of 1 eV.", "Some polarisation reaches 1 per μm at 2.75 eV, but from 3.20 to 3.43 eV none does, and only at 3.60 eV do they all. By axis, it is first reached at 2.75 eV along a, 2.78 eV along b and 3.60 eV along c. In between, the strongest absorption falls back to 0.00 per μm, at 3.34 eV.", "Up to 10 eV, the mean ε₂, smoothed by 0.1 eV, has peaks of 0.83 at 2.9 eV, 1.1 at 3.8 eV, 6.0 at 6.4 eV and 6.2 at 8.8 eV.", "The mean index rises by 0.1019 from 656 to 486 nm, for an Abbe number of 11.3, which doesn't count, since the crystal absorbs at or near those wavelengths.", "Sunlight (AM1.5G) offers 5.6 mA/cm² above the band gap of 2.55 eV, of which a film 500 nm thick on a mirror, with no reflection at its front, absorbs 2.9 by direct transitions. With only the radiative loss of a perfect absorber with that gap, a film's efficiency would be 5.9%.", "A weaker band lies below the main absorption, and the onset at 1 per μm may be either's.", "The remaining notes are on the crystal's structure and ground state.", "The crystal's relaxation moved far from the starting structure."]}, "run_times": {"this_property": ["HSE06 single point with band energies, 2 runs (12 atoms, 20 k-points, bands at 8 k-points, spin-polarised): 2.1 to 2.4 min each on 16 vCPUs (Intel Xeon).", "PBEsol+U single point, 2 runs (12 atoms, 8 k-points, spin-polarised): 21 to 23 s each on 4 vCPUs (Intel Xeon).", "PBEsol+U search for the lowest filling of the orbitals (12 atoms, 8 k-points, spin-polarised, light settings): 96 s on 4 vCPUs (Intel Xeon).", "r²SCAN+U+rVV10 single point with independent-particle optics (12 atoms, 112 k-points, 56-point k-mesh for the optics, 158 bands, k·p interpolation between the k-points, spin-polarised): 2.7 min on 16 vCPUs (Intel Xeon).", "r²SCAN+U+rVV10 single point with independent-particle optics (12 atoms, 112 k-points, 1 k-point for the optics, 44 empty bands, spin-polarised): 4.3 min on 16 vCPUs (Intel Xeon).", "Together these used 3.2 vCPU-hours."]}}